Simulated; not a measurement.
{"formula": "FeCoB2", "space_group": "Amm2", "property": "magnetic ground state among collinear orders", "method": {"name": "r²SCAN", "program": "dft", "known_error": "On metals of V to Ni other than oxides and halides in our tests, it told rightly whether a magnet has a net moment or is an antiferromagnet in 82 of 96, made strong magnets' net moments 14% too large on average, and gave moments to 13 of 22 that have no magnetic order. Its competing phases and elements may have used one too. Put on one zero, their energies agreed within 0.13 meV per atom in nine of ten, but about one magnetic run in fifty ended in another state."}, "notes": ["The moments are spins alone, and a site's is that within a sphere whose radius is about 0.4 of its atom's shortest bond.", "r²SCAN puts the magnetic metals Cr, Fe and Co too low in energy beside many of their compounds, so one that has been made can seem unstable, most of all where that element is among its competing phases.", "r²SCAN can give a metal moments that are too large, or that the real one lacks, and can choose the wrong order."], "caution": "Some of these results are doubtful; see the notes after them.", "structure": {"cell": {"a": 2.961, "b": 2.874, "c": 7.32}, "sites": [["Fe", "2a", 0, 0, 0], ["Co", "2b", 0.5, 0, 0.2814], ["B", "2a", 0, 0, 0.7149], ["B", "2b", 0.5, 0, 0.5713]], "relaxed_in": "r²SCAN", "starting_structure": "a calculated one from the Open Quantum Materials Database"}, "values": {"magnetic_order": "antiferromagnetic", "kind_of_order_is_decided_in_this_method": true, "net_moment_μB_per_formula_unit": 0.0, "site_moments_μB": {"Fe": [1.6, -1.6]}, "list_of_orders": [{"order": "the ground state's order (spins opposed in none of the Fe–Fe pairs at 2.88 Å, none at 2.96 Å and all at 3.92 Å)", "energy_meV_per_magnetic_atom": -33}, {"order": "spins opposed in half of the Fe–Fe pairs at 2.88 Å, none at 2.96 Å and 1/4 at 3.92 Å", "energy_meV_per_magnetic_atom": -0.5}, {"order": "parallel spins", "energy_meV_per_magnetic_atom": 0}, {"order": "spins opposed in all of the Fe–Fe pairs at 2.88 Å, none at 2.96 Å and half at 3.92 Å", "energy_meV_per_magnetic_atom": 10.4}]}, "ground_state": {"method": "r²SCAN", "program": "dft", "energy_above_hull_meV_per_atom": 36}, "notes_on_the_results": {"notes": ["By their coarse meshes of k-points, the list's energies can be several meV off.", "Spins are parallel out to 2.96 Å, and opposed in all of the Fe–Fe pairs at 3.93 Å and in none at 4.13 Å. The spins form alternating (001) layers, 3.7 Å apart.", "This is the lowest state found from 13 collinear starts. The list's distances and energies, per Fe, are from rougher runs with fewer k-points, on the structure relaxed from parallel spins. With the two compared states relaxed and with the full k-points, this state lies 36 meV per Fe below parallel spins. The list leaves out further states, from +52 up."]}}